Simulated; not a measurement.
{"formula": "MnWO3F2", "space_group": "Cmcm", "property": "altermagnetism and spin splitting", "method": {"name": "r²SCAN+U (U = 1.7 eV on Mn and 3 eV on W)", "program": "dft", "known_error": "Its classing of a given order agreed with a second analysis for all 137 antiferromagnets in our tests, so it is as sure as the calculated order and structure."}, "notes": ["These values belong to the calculated collinear order, which may well not be the real one, and another order would have others.", "The values leave out spin–orbit coupling.", "The remaining notes are on the crystal's structure and ground state.", "In our tests on oxides of divalent Mn or Ni, the gap in r²SCAN with a U was mostly too narrow, by up to 1.8 eV.", "r²SCAN+U can choose the wrong magnetic order, or give one to a crystal that really has none."], "structure": {"cell": {"a": 3.668, "b": 10.369, "c": 9.787}, "sites": [["Mn", "4a", 0, 0, 0], ["W", "4c", 0, 0.2737, 0.25], ["O", "4c", 0, 0.8194, 0.25], ["O", "8f", 0, 0.1667, 0.112], ["F", "8f", 0, 0.4331, 0.111]], "relaxed_in": "r²SCAN+U (U = 1.7 eV on Mn and 3 eV on W)", "starting_structure": "a calculated one from the Open Quantum Materials Database"}, "values": {"is_altermagnet": false, "largest_spin_moment_within_a_sphere_μB": 4.17, "best_other_order_less_best_altermagnet_meV_per_magnetic_atom": -2.1}, "ground_state": {"method": "r²SCAN+U", "program": "dft", "energy_above_hull_meV_per_atom": 0, "magnetic_order": "antiferromagnetic"}, "notes_on_the_results": {"notes": ["In the calculated order, spins are opposed in all of the Mn–Mn pairs at 3.67 Å and in all at 4.89 Å. The real crystal's pattern can be another.", "It isn't an altermagnet, since a translation takes one spin's atoms to the other's, which makes the two spins' bands the same at every k-point. Of the orders that were searched, the best altermagnet lies 2.1 meV per Mn higher. That compares the best order of each sort on the structure and k-points of the search's rougher runs, and so leaves out what each gains by relaxing.", "The remaining notes are on the crystal's structure and ground state.", "The crystal's relaxation began in space group P2_1/m with 14 atoms in the primitive cell, and ended within 0.03 Å of the higher symmetry of space group Cmcm."]}}